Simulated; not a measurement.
{"formula": "ScMg", "space_group": "Pm-3m", "property": "phonon-limited electrical resistivity", "method": {"name": "An attempt at harmonic phonons and their coupling to each spin's electrons by linear response in PBEsol, without spin–orbit coupling", "program": "dft", "known_error": "It leaves out magnons and disorder of the spins, and in our tests it gave 0.24 to 0.79 times the measured resistivities of seven magnets that are ordered at 300 K, and Fe's current a polarisation of 21%, against 77% measured in a film (arXiv:2412.20531)."}, "notes": ["It's in PBEsol since the DFT code's linear response in r²SCAN doesn't take magnets."], "caution": "The crystal's structure or ground state is in some doubt; see the notes after the results.", "structure": {"cell": {"a": 3.598}, "sites": [["Sc", "1a", 0, 0, 0], ["Mg", "1b", 0.5, 0.5, 0.5]], "relaxed_in": "r²SCAN", "starting_structure": "a calculated one from the Materials Project"}, "values": {"resistivity_300K_microohm_cm": null}, "ground_state": {"method": "r²SCAN", "program": "dft", "energy_above_hull_meV_per_atom": 0, "magnetic_order": "antiferromagnetic", "kind_of_order_is_decided_in_this_method": false}, "notes_on_the_results": {"notes": ["No value is given. PBEsol loses its moments, so the response would be of another state than the ground state's. Either state may be the real one.", "The remaining notes are on the crystal's structure and ground state.", "The magnetic order is undecided, since the lowest states are too close to rank with confidence. DFT often gives a metal weak moments that the real one lacks, so this one's may not be real.", "In its magnetic order, a distortion strains the crystal by up to 0.8%, which is averaged out in the structure that is given."]}, "run_times": {"this_property": ["PBEsol single point (4 atoms, 100 k-points, spin-polarised): 5 s on 4 vCPUs (AMD EPYC).", "PBEsol relaxation, 2 runs (4 atoms): 6 s (432 k-points, 5 steps) and 16 s (2,366 k-points, 4 steps) on 4 vCPUs (AMD EPYC).", "PBEsol relaxation (4 atoms, 2,366 k-points, spin-polarised, 2 steps): 10 s on 16 vCPUs (AMD EPYC).", "Together these used 4.5 vCPU-minutes."]}}